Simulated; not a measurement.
{"formula": "ZnS", "space_group": "P6_3mc", "property": "point defect", "of": {"defect": "interstitial Zn"}, "method": {"name": "r²SCAN supercell at one k-point, searched from several starting structures in PBEsol, corrected for its size, and set against HSE06's band edges, with the energies of the states that are stable or nearly so from a larger supercell of 112 atoms", "program": "VASP 6.6.1, with our DFT code for the band edges and the permittivity, and pydefect 0.10.1 for the correction", "known_error": "This sort of defect wasn't checked systematically, but donors' levels deeper than 0.1 eV were 0.4 eV from measured ones on average, and anion vacancies' 0.6 eV; formation energies were 0.5 eV off for Schottky and Frenkel pairs, nearly all in halides, and a like calculation of neutral oxygen vacancies was 0.8 eV off; those tests had no larger supercell."}, "notes": ["Charges from +2 to 0 were calculated, in a supercell of 56 atoms whose images lie 10.1 Å apart. There, at one mean-value k-point, away from Γ, VASP relaxed 17 defect structures with PBEsol, and then, with r²SCAN, the best at each charge that the defect held. A relaxation stops, often at its first step in the second functional, once it is predicted to gain under 4 meV more in the first or 8 meV in the second, and that gain is counted. One that runs out of steps may have up to 50 meV left. The size correction (after Kumagai and Oba) uses a static permittivity of 8.4 to 8.6 by axis.", "The remaining notes are on the crystal's structure and ground state.", "The gap in r²SCAN is typically 20 to 30% too narrow, by our tests."], "caution": "Some of these results are doubtful; see the notes after them.", "values": {"host_band_gap_eV": 3.4, "stable_charges": [2, 1, 0], "further_charges_may_be_stable": true, "transition_levels": [{"charges": "+2/+1", "above_valence_band_eV": 2.26, "below_conduction_band_eV": 1.15}, {"charges": "+1/0", "above_valence_band_eV": 2.39, "below_conduction_band_eV": 1.02}], "formation_energy_with_fermi_level_at_valence_band_top_eV": {"+2": -1.25, "+1": 1.01, "0": 3.4}, "formation_energy_with_fermi_level_in_mid_gap_eV": 2.16, "growth_for_these_energies": {"favours_the_defect": "most", "chemical_potentials_from_elements_at_0_K_eV": {"Zn": 0.0}, "in_equilibrium_with": ["elemental Zn"]}, "opposite_growth": {"chemical_potentials_from_elements_at_0_K_eV": {"Zn": -1.96}, "in_equilibrium_with": ["elemental S"], "adds_to_formation_energy_eV": 1.96}, "unpaired_electrons": {"+2": 0, "+1": 1, "0": 0}, "capture_of_a_carrier": {"charge_before": 1, "captures": "hole", "zero_phonon_line_eV": 2.26, "relaxation_energy_eV": 0.84, "mean_phonon_energy_meV": null, "huang_rhys_factor": null, "classical_barrier_to_nonradiative_capture_eV": null, "emission_peak_if_radiative_eV": 1.42, "emission_width_at_300_K_eV": 0.51}}, "structure": {"cell": {"a": 3.809, "c": 12.466}, "sites": [["Zn", "2a", 0, 0, 0], ["Zn", "2b", "1/3", "2/3", 0.2499], ["S", "2a", 0, 0, 0.1871], ["S", "2b", "1/3", "2/3", 0.4375]], "relaxed_in": "r²SCAN", "starting_structure": "a measured one from the Crystallography Open Database"}, "ground_state": {"method": "r²SCAN", "program": "our DFT code", "energy_above_hull_meV_per_atom": 0, "magnetic_order": "none"}, "notes_on_the_results": {"notes": ["Aligned by the mean electrostatic potential, HSE06's valence-band top lies 0.46 eV below r²SCAN's, and its conduction-band bottom 0.20 eV above r²SCAN's, whose gap is 2.74 eV with the supercell's settings. Unless it is said below, a deep level stays put while those edges move, so its depth changes by that edge's shift.", "With r²SCAN, VASP also relaxed the states that are stable or nearly so in a larger supercell, of 112 atoms whose images lie 13.2 Å apart, and corrected them likewise. That changed their energies by −0.01 eV at +2, −0.01 eV at +1 and −0.01 eV at 0. The results include those changes, while the structures, the relaxation that follows a capture and any other state's energy are the first cell's. Counting from the valence-band top, the first cell alone gave (+2/+1) at 2.26 eV; (+1/0) at 2.38 eV.", "At a charge of +2, it has 4 S at 2.32 Å. At a charge of +1, with one unpaired electron and 44% of the atoms' spin on one Zn, it has 3 S at 2.48 Å and 6 Zn at 2.64 to 2.98 Å. At a charge of 0, it has 6 Zn at 2.53 to 2.92 Å and 3 S at 2.58 to 2.61 Å.", "At a charge of +1 the defect can capture a hole from the valence-band top, which frees 2.26 eV. The atoms then rearrange, by 23.4 amu^½ Å in mass-weighted distance, and give 0.84 eV to phonons, so the emission peaks at 1.42 eV. Of that relaxation, 0.17 eV is the correction for the cell's size, mostly for the ions' polarisation beyond it. The motion and its forces are only those within the cell. An atom moves by 1.5 Å or more, so that distance is too long if a like site lies nearer. By the forces that set off that motion, the phonons' mean energy is 24 meV, and so the Huang–Rhys factor is 35. That makes the band 0.33 eV wide at half its height in the cold, and 0.51 eV at 300 K. The two states' parabolas cross 0.60 eV up, which is the classical barrier to capture without light. Any error in HSE06's gap passes into these energies. One pair of parabolas doesn't describe so long a move, so the phonons' energy, the Huang–Rhys factor and the barrier can't be trusted. In our tests in GaN, this method's emission peaks were 0.15 to 0.9 eV too low.", "No run was made at a negative charge, since the search stops where PBEsol shows no level of the defect's own for more electrons, so such a state isn't ruled out.", "With the Fermi level less than 0.62 eV above the valence-band top its energy is below zero, so it would form until it had pushed the Fermi level back.", "The charge +1 is stable by only 0.06 eV, which is within this method's error, so it may not be stable at all. Each charge's spin was chosen in PBEsol, at a k-point that splits degenerate levels, so a higher one may be the true one. Only its likeliest places were calculated, so a lower one may have been missed. Only the nearest neighbours are listed, so longer bonds may be left out. HSE06 often makes so wide a gap too narrow, by a few tenths of an eV or, in the widest, by over 2 eV, so levels may lie further from one edge or both than is given, and one just inside the true gap may be missed. The edges' error also passes into the formation energies of charged states, and of those with a shallow or localised carrier.", "Another form of this crystal is 1 meV per atom lower, so this one may be unstable to a distortion that this supercell can't hold."]}, "run_times": {"this_property": ["Our DFT code, r²SCAN single point (8 atoms, 72 k-points): 7 s on 4 vCPUs (AMD EPYC).", "Our DFT code, HSE06 single point (8 atoms, 72 k-points): 16 s on 16 vCPUs (AMD EPYC).", "Our DFT code, r²SCAN single point with band energies (8 atoms, 192 k-points, bands at 4 k-points): 6 s on 4 vCPUs (AMD EPYC).", "Our DFT code, r²SCAN DFPT Γ-point phonons, permittivity and Born charges with their ground state (8 atoms, 147 k-points, further k-points of its own for the field's response): 23 s on 16 vCPUs (AMD EPYC).", "pydefect, finite-size charge corrections, 16 runs: 2 to 3 s each on 4 vCPUs (AMD EPYC), summing to 37 s.", "Its runs, timed or not, include those on the perfect crystal, and any on an element, but not those behind its hull of competing phases."]}}